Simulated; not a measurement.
{"formula": "V5O9", "space_group": "P-1", "property": "relaxed structure and ground state", "method": {"name": "revPBE", "program": "dft", "in_general": "The crystal is relaxed with density functional theory in a plane-wave PAW code, using revPBE, a GGA functional, with spin. DFT starts from a learned potential's guess (PET-MAD or PET-OMat) where that lies near the starting structure, and from the starting structure too where the guess goes far. A few collinear magnetic orders are tried wherever a moment survives, and the relaxation keeps the starting symmetry unless such an order lowers it. All this is at 0 K, for perfectly ordered crystals, without zero-point energy, spin–orbit coupling, a Hubbard U or long-range dispersion forces.", "caveats": ["The ground state's runs didn't search the filling of the open d or f shell, so a state of lower energy, perhaps with a gap, may have been missed."]}, "structure": {"cell": {"a": 5.546, "b": 7.1, "c": 8.458, "alpha": 69.29, "beta": 75.25, "gamma": 70.62}, "sites": [["V", "1a", 0, 0, 0], ["V", "1c", 0, 0.5, 0], ["V", "2i", 0.2834, 0.1717, 0.5813], ["V", "2i", 0.2799, 0.6742, 0.5761], ["V", "2i", 0.344, 0.6672, 0.2012], ["V", "2i", 0.3428, 0.1602, 0.2067], ["O", "2i", 0.0275, 0.6852, 0.7592], ["O", "2i", 0.0585, 0.7076, 0.4227], ["O", "2i", 0.0924, 0.6935, 0.077], ["O", "2i", 0.2569, 0.9647, 0.1399], ["O", "2i", 0.2864, 0.9939, 0.7991], ["O", "2i", 0.3124, 0.9698, 0.4605], ["O", "2i", 0.3735, 0.346, 0.9785], ["O", "2i", 0.4119, 0.3529, 0.3205], ["O", "2i", 0.416, 0.3672, 0.6328]], "relaxed_in": "revPBE", "starting_structure": "a measured one from the Crystallography Open Database", "before_relaxation": {"space_group": "P-1", "cell": {"a": 5.472, "b": 7.002, "c": 8.352, "alpha": 69.5, "beta": 75.09, "gamma": 71.01}, "sites": [["V", "1a", 0, 0, 0], ["V", "1c", 0, 0.5, 0], ["V", "2i", 0.2776, 0.1763, 0.5753], ["V", "2i", 0.2829, 0.6731, 0.5795], ["V", "2i", 0.3466, 0.6634, 0.203], ["V", "2i", 0.35, 0.1549, 0.208], ["O", "2i", 0.0272, 0.6879, 0.7593], ["O", "2i", 0.063, 0.7005, 0.4184], ["O", "2i", 0.085, 0.6939, 0.0793], ["O", "2i", 0.2566, 0.9657, 0.1373], ["O", "2i", 0.2822, 0.9892, 0.8004], ["O", "2i", 0.3109, 0.9667, 0.4596], ["O", "2i", 0.3743, 0.3509, 0.977], ["O", "2i", 0.4056, 0.3499, 0.3226], ["O", "2i", 0.4173, 0.3655, 0.6333]]}}, "values": {"volume_Å3_per_atom": 10.37, "density_g_per_cm3": 4.56, "formation_energy_eV_per_atom": -2.191, "band_gap_eV": 0.0, "magnetic_order": "ferromagnetic", "net_spin_moment_μB_per_formula_unit": 7.0, "largest_atomic_spin_moment_μB": 1.28}, "measured": ["Measured at an unlisted temperature: a = 5.472 Å, b = 7.002 Å, c = 8.352 Å, α = 69.50°, β = 75.09° and γ = 71.01° (Journal of Solid State Chemistry, 1991; COD 1008536). The relaxed volume is 3.8% larger. In the measured cell, the relaxed fractional coordinates put every atom within 0.07 Å of its measured place."], "notes_on_the_results": {"notes": ["Relaxed V₅O₉: space group P-1, 28 atoms in the primitive cell, 10.37 Å³ per atom, 4.56 g/cm³", "Neighbours: V1, V2, V3, V4, V5 and V6 have 6 O at 1.81 to 2.20 Å [VO₆ octahedron, uneven bonds, angles 76 to 106°]. O1, O3, O4, O5 and O7 have 3 V at 1.81 to 2.01 Å. O2 has 3 V (1 at 1.81, 1 at 1.91 and 1 at 2.16 Å, the nearest two 132° apart). O6 and O9 have 4 V at 1.98 to 2.14 Å. O8 has 4 V (2 at 2.04, 1 at 2.10 and 1 at 2.20 Å). The shortest V–V distance is 2.81 Å.", "Formation energy: −2.191 eV per atom, from bcc V (space group Im-3m) and O₂ molecules.", "Magnetism: ferromagnetic, with a net moment of 7.00 μB per formula unit (μ₀M = 0.562 T). The moments within atomic spheres, whose radii are about 0.4 of each atom's shortest bond and so grow with it, are V1 1.25, V2 1.28, V3 0.93, V4 1.06, V5 1.09, V6 1.21, O1 −0.09, O2 −0.08, O3 −0.07, O4 −0.09, O5 −0.07, O6 −0.03, O7 −0.08 μB.", "This is the lowest state found from 45 collinear starts. On the structure relaxed from parallel spins, rougher runs with fewer k-points give the states these energies in meV per V, by the share of pairs that are opposed: parallel, 0; all of V3–V4 at 2.81 Å, none of V2–V6 at 2.86 Å, none of V3–V6 at 2.95 Å, none of V4–V5 at 3.03 Å, all of V3–V4 at 3.40 Å, none of V2–V4 at 3.48 Å and none of V4–V6 at 3.51 Å, +32; none of V3–V4 at 2.81 Å, none of V2–V6 at 2.86 Å, all of V3–V6 at 2.95 Å, none of V4–V5 at 3.03 Å, none of V3–V4 at 3.40 Å, none of V2–V4 at 3.48 Å and none of V4–V6 at 3.51 Å, +42. With each relaxed and with the full k-points, the best other state lies 25 meV per V higher. The list leaves out further states, from +44 up.", "Band gap (revPBE): none, so it is a metal. The density of states at the Fermi level, averaged over about 0.1 eV, is 0.43 per eV per atom. Its spin polarisation is 100%, in favour of the majority spin. It is a half-metal: the minority spin has a gap of 2.77 eV, with the Fermi level 2.42 eV above the gap's lower edge."]}, "run_times": {"this_calculation": ["The learned potential PET-OMat, first guess at the structure, which DFT may not use (28 atoms): 11 s on 4 vCPUs (AMD EPYC).", "revPBE single point, 38 runs: from 6 s (28 atoms, 72 k-points, light settings) to 2.8 min (56 atoms, 168 k-points, spin-polarised) on 16 vCPUs, summing to 18 min.", "revPBE relaxation, 4 runs (spin-polarised): from 50 s (28 atoms, 140 k-points, 8 steps) to 1.9 min (56 atoms, 80 k-points, 7 steps) on 16 vCPUs, summing to 5.8 min.", "revPBE single point, 16 runs (spin-polarised, light settings): from 49 s to 9.0 min (both of those: 56 atoms, 40 k-points) on 16 vCPUs, summing to 56 min.", "revPBE single point with band energies, 3 runs (28 atoms, 336 k-points, spin-polarised): from 91 s (bands at 202 k-points) to 2.7 min (bands at 45 k-points) on 16 vCPUs, summing to 5.7 min.", "Together these used 23 vCPU-hours."]}}